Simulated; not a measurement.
{"formula": "Ag4Zn2Ga5", "space_group": "C2/m", "property": "plasma frequency and Fermi velocity", "method": {"name": "r²SCAN", "program": "The DFT code and BoltzTraP2 26.3.1", "known_error": "In our tests on 28 metals, its plasma frequencies missed the measured ones by 13% in the median and were mostly too high, most of all in the magnets Fe and FeSn, at 1.7 and 2.6 times the measured."}, "notes": ["BoltzTraP2 interpolated the bands from 14192 irreducible k-points. The sums over the Fermi surface are at 300 K, without spin–orbit coupling. The plasma frequency is Drude's, unscreened. All electrons are taken to have one mean free path λ, which isn't calculated. Correlations that make electrons heavier are left out."], "values": {"plasma_frequency_eV": 7.55, "rms_fermi_velocity_1e5_m_per_s": 11.3, "resistivity_times_mean_free_path_1e-16_ohm_m2": 10.2, "lowest_plasma_frequency_eV": 6.47, "highest_plasma_frequency_eV": 8.08, "resistivity_times_mean_free_path_along_best_axis_1e-16_ohm_m2": 8.92, "resistivity_times_mean_free_path_along_worst_axis_1e-16_ohm_m2": 13.5}, "structure": {"cell": {"a": 19.579, "b": 2.947, "c": 6.511, "beta": 102.54}, "sites": [["Ag", "4i", 0.1813, 0, 0.4498], ["Ag", "4i", 0.4536, 0, 0.6369], ["Zn", "4i", 0.0864, 0, 0.7224], ["Ga", "2a", 0, 0, 0], ["Ga", "4i", 0.2779, 0, 0.1847], ["Ga", "4i", 0.3666, 0, 0.9187]], "relaxed_in": "r²SCAN", "starting_structure": "a calculated one from the Alexandria database"}, "ground_state": {"method": "r²SCAN", "program": "dft", "energy_above_hull_meV_per_atom": 69, "magnetic_order": "none"}, "notes_on_the_results": {"notes": ["The plasma frequency is 8.08 eV normal to the bc plane, 8.01 along b and 6.47 along c, with a root mean square of 7.55. On their own k-mesh, these sums have 0.28 states per eV and atom at the Fermi level.", "The resistivity times λ is 8.92 × 10⁻¹⁶ Ω m² along b, 9.36 at 5° from the normal to the bc plane and 13.5 at 5° from c, with a harmonic mean of 10.2."]}, "run_times": {"this_property": ["r²SCAN single point with band energies, 32 runs (11 atoms, 270 k-points): from 12 s (bands at 338 k-points) to 60 s (bands at 1,013 k-points) on 16 vCPUs (Intel Xeon), summing to 20 min.", "BoltzTraP2, band interpolation and Boltzmann transport, 4 runs (11 atoms): from 16 s (6 bands, 138 irreducible k-points) to 41 s (7 bands, 2,577 irreducible k-points) on 4 vCPUs (Intel Xeon), summing to 97 s.", "BoltzTraP2, band interpolation and Boltzmann transport, 2 runs (11 atoms, 7 bands): 2.4 min (6,994 irreducible k-points) and 13 min (14,192 irreducible k-points) on 32 vCPUs (Intel Xeon).", "Together these used 14 vCPU-hours."]}}